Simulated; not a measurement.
{"formula": "Cr2Ni3Pt4", "space_group": "C2/m", "property": "magnetic ground state among collinear orders", "method": {"name": "r²SCAN", "program": "dft", "known_error": "On metals of V to Ni other than oxides and halides in our tests, it told rightly whether a magnet has a net moment or is an antiferromagnet in 82 of 96, made strong magnets' net moments 14% too large on average, and gave moments to 13 of 22 that have no magnetic order. Its competing phases and elements may have used any of our builds. Put on one zero, their energies agreed within 0.13 meV per atom in nine of ten, but about one magnetic run in fifty ended in another state."}, "notes": ["The moments are spins alone, and a site's is that within a sphere whose radius is about 0.4 of its atom's shortest bond.", "A label such as Ni1 counts that element's sites, in the structure's order.", "The values with spin–orbit coupling rest on a further run, with no atom moved and the spins started along c. All the others leave it out.", "r²SCAN puts the magnetic metals Cr, Fe and Co too low in energy beside many of their compounds, so one that has been made can seem unstable, most of all where that element is among its competing phases.", "Plain r²SCAN's moments in the antiferromagnetic metals that we tested were about right where the measured ones are large, but 1 to 2 μB too high where those are about 2 μB or less. Plain r²SCAN also gives moments, small or large, to many metals that have no magnetic order."], "caution": "Some of these results are doubtful; see the notes after them.", "values": {"magnetic_order": "antiferromagnetic", "kind_of_order_is_decided_in_this_method": true, "net_moment_μB_per_formula_unit": 0.0, "site_moments_μB": {"Cr": [2.8, -2.8], "Ni1": [0.69, -0.69], "Ni2": [0.36, -0.36], "Pt1": [0.05, -0.05]}, "with_spin_orbit": {"sizes_of_spin_moments_μB": {"Cr": 2.79, "Ni": {"from": 0.28, "to": 0.66}}}, "without_it_on_the_same_k_points": {"sizes_of_spin_moments_μB": {"Cr": 2.8, "Ni": {"from": 0.31, "to": 0.7}}}, "list_of_orders": [{"order": "the ground state's order (spins opposed in none of the Cr–Cr pairs at 3.83 Å, none at 3.90 Å, all at 4.53 Å, all at 4.58 Å and none at 5.81 Å)", "energy_meV_per_magnetic_atom": -83}, {"order": "spins opposed in all of the Cr–Cr pairs at 3.83 Å, all at 3.90 Å, half at 4.53 Å, half at 4.58 Å and none at 5.81 Å", "energy_meV_per_magnetic_atom": -78}, {"order": "spins opposed in none of the Cr–Cr pairs at 3.83 Å, none at 3.90 Å, none at 4.53 Å, all at 4.58 Å and all at 5.81 Å", "energy_meV_per_magnetic_atom": -75}, {"order": "spins opposed in all of the Cr–Cr pairs at 3.83 Å, all at 3.90 Å, half at 4.53 Å, half at 4.58 Å and all at 5.81 Å", "energy_meV_per_magnetic_atom": -58}, {"order": "parallel spins on Cr with Ni1 and Ni2 opposed", "energy_meV_per_magnetic_atom": 0}]}, "structure": {"cell": {"a": 8.356, "b": 3.798, "c": 7.934, "beta": 107.94}, "sites": [["Cr", "4i", 0.3275, 0, 0.7715], ["Ni", "2a", 0, 0, 0], ["Ni", "4i", 0.3366, 0, 0.4516], ["Pt", "4i", 0.0106, 0, 0.3364], ["Pt", "4i", 0.3357, 0, 0.1112]], "relaxed_in": "r²SCAN", "starting_structure": "a calculated one from the Alexandria database"}, "ground_state": {"method": "r²SCAN", "program": "dft", "energy_above_hull_meV_per_atom": 53}, "notes_on_the_results": {"notes": ["By their coarse meshes of k-points, the list's energies can be several meV off.", "Spins are parallel out to 2.71 Å, and opposed in all of the Cr–Ni1 pairs at 3.72 Å and in none of the Cr–Cr pairs at 3.80 Å. That leaves out the Ni atoms with smaller moments. The spins form alternating (1 0 −1) layers, 3.3 Å apart.", "This is the lowest state found from 14 collinear starts. The list's distances and energies, per magnetic atom, are from rougher runs with fewer k-points, on the structure relaxed from parallel spins. With the two compared states relaxed and with the full k-points, this state lies 87 meV per magnetic atom below the state whose large Cr spins are parallel. The list leaves out further states, from −54 up. The atoms that count as magnetic here are all of the Cr and 1/3 of the Ni."]}}